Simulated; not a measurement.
{"formula": "AgAsSe2", "space_group": "P4mm", "property": "band gap", "method": {"name": "HSE06, without phonons or spin–orbit coupling", "program": "dft", "known_error": "In our tests HSE06 closed several narrow gaps, of up to 0.3 eV, and an optical one of 0.75 eV. A zero can also be false where the real crystal has a lower symmetry."}, "notes": ["The calculation keeps the crystal's symmetry, so it could miss a gap that needs orbitals or charges to order, or atoms to pair.", "The remaining notes are on the crystal's structure and ground state.", "r²SCAN puts Cu's and Ag's filled d levels too high, so such a compound's gap is typically 0.6 to 1.1 eV too narrow, and can close."], "caution": "The crystal's structure or ground state is in some doubt; see the notes after the results.", "values": {"band_gap_eV": 0.0}, "measured": ["Measured on AgAsSe2 (rocksalt (B1), Fm-3m): band gap 0.9 eV."], "structure": {"cell": {"a": 3.843, "c": 6.132}, "sites": [["Ag", "1a", 0, 0, 0], ["As", "1b", 0.5, 0.5, 0.4937], ["Se", "1a", 0, 0, 0.5668], ["Se", "1b", 0.5, 0.5, 0.1118]], "relaxed_in": "r²SCAN", "starting_structure": "a calculated one from the Alexandria database"}, "ground_state": {"method": "r²SCAN", "program": "dft", "energy_above_hull_meV_per_atom": 43, "band_gap_eV": 0.0, "magnetic_order": "none"}, "notes_on_the_results": {"notes": ["The bands touch, cross or nearly do, so any gap is under 0.05 eV.", "The band edges aren't followed once the gap has closed, so how far the bands overlap or have crossed is unknown.", "The remaining notes are on the crystal's structure and ground state.", "The crystal lies 43 meV per atom above another structure of this formula, one built by analogy with a form of AgAsS₂, in space group R-3."]}, "run_times": {"this_property": ["HSE06 single point with band energies (4 atoms, 245 k-points, bands at 9 k-points): 24 s on 16 vCPUs (AMD EPYC).", "HSE06 single point (4 atoms, 245 k-points): 17 s on 16 vCPUs (AMD EPYC).", "Together these used 11 vCPU-minutes."]}}